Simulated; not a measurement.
{"material": "amorphous SiO₂/largely crystalline HfO₂ with an oxide layer of 75% Ti and 25% Te", "family": "dipole layers between amorphous silica and largely crystalline hafnia", "design": {"dopant": "Ti", "codopant": "Te", "share": 25}, "added_cations_1e14_per_cm2": {"Te": 1.81, "Ti": 5.44}, "method": "Learned potentials made this structure. NEP89 quenched the two films, and PET-MAD relaxed them, and then, with every mass set to 25 u, melted the middle of the stack at 5000 K, held it at 3200 K for 4.5 ps, cooled it to 1400 K in 9 ps and then to 100 K, and relaxed it. r²SCAN at 500 eV (PAW, Γ point, dipole correction) then relaxed it for up to 12 steps, towards 0.12 eV/Å. Atoms tagged 0 stayed where the potentials put them, and those tagged 2 moved as one body. The undoped stacks' and crystalline oxides' values were calculated beforehand in the DFT code, with the same PAW files. A threshold shift is the vacuum step of a blank, which is the same stack with a layer of HfO₂, less this stack's.", "check_against_measurements": "This method missed its check: for six elements, differences between mean shifts were 0.32 V off, where 0.25 was allowed and predicting no change gives 0.44. That supports a large change's direction, and not its size. The other quantities are unchecked. No measured shift was compared for Te. Measured with Ti alone, in other stacks: about +0.25 V for 1 nm of its oxide (Maeng et al., Applied Physics Letters 96, 082905, 2010).", "limits": "There is no silicon channel, gate metal or fixed charge, and the layer was put at the interface by hand. The potentials have no explicit long-range electrostatics. PET-MAD's energies favour large dipoles more than r²SCAN's do, so it probably exaggerates differences between layers. The slab's free faces can set its gap. The melt's height is fixed by an assumed volume for each oxide, which the added thickness mostly repeats.", "note": "This is one small glass. Its step scatters from glass to glass by 0.6 to 1.2 V, depending on the layer, so only the mean of many is a prediction. A state's shares are as the DFT code divides it among the atoms, and another division would give other shares.", "zero_of_the_shifts": "The blank only adds HfO₂ to HfO₂, which should shift nothing, yet its vacuum step lies 0.26 ± 0.05 V from that of the stack with no layer, for an unknown cause. So the zero of these shifts is unsure by about that much, and those from the blank were mostly more negative than the measured ones.", "threshold_shift_of_all_cells_V": {"mean": -0.373, "standard_error": 0.063, "cells": 126, "mean_from_the_stack_with_no_layer": -0.104}, "r2SCAN": {"vacuum_step_hafnia_less_silica_eV": -0.776, "slab_gap_eV": 3.27, "highest_filled_state_shares": {"O": 0.95, "Si": 0.0, "Hf": 0.05, "Ti": 0.0, "Te": 0.0}, "lowest_empty_state_shares": {"O": 0.2, "Si": 0.0, "Hf": 0.04, "Ti": 0.75, "Te": 0.02}, "threshold_shift_V": -0.193, "largest_force_left_eV_per_angstrom": 0.067, "dopants": {"Te": {"effective_coordination_number": 3.32, "oxygen_bond_angstrom": 1.909, "share_of_its_oxygens_on_Si": 0.14, "share_of_its_oxygens_on_Hf": 1.0}, "Ti": {"effective_coordination_number": 4.58, "oxygen_bond_angstrom": 1.879, "share_of_its_oxygens_on_Si": 0.31, "share_of_its_oxygens_on_Hf": 0.69}}, "Si_O_Si_bridges": 43, "oxygens_on_one_Si": 10, "O_O_bonds": 0}, "structure_from_the_learned_potentials": {"cell_angstrom": [10.5, 10.5, 29.0], "elements": "O O O Si O O Si O O Si Si Si O O Si Si O Si O Si O Si Si Si O O Si O Si O O O Si Si O O Si O O Si O O Si O O O O O O O O O O Si O Si Si O O Si O O O O O O O O Si O O O O Hf Hf O O O O O O O O Hf Hf O O Hf O O O Hf O O O O Hf Hf O O O O Hf O Hf O O O Hf O Hf Hf O O O O O Hf Hf Hf O O O Hf Hf O O Hf O Hf O O O Hf O Hf O O O O Hf O Hf O Ti Te Ti Ti O O O O O O O O Ti O O O O Te O O O O Ti Ti", "tags": "011011110011110001000010000011011101011110111101000011001110011110001010212112212221211212111111112222111222212212111221122122111222221121122211111111111111111111111111", "positions_angstrom": [[9.99, 1.163, 5.257], [5.972, 1.722, 10.056], [2.309, 3.507, 12.182], [6.334, 0.602, 7.047], [10.448, 8.476, 9.205], [7.414, 6.271, 9.995], [7.666, 6.406, 11.629], [1.121, 9.234, 11.423], [8.33, 4.993, 7.75], [7.31, 4.896, 9.014], [0.178, 1.589, 9.108], [4.216, 8.6, 9.679], [9.786, 8.343, 17.653], [9.357, 1.069, 9.917], [10.016, 8.405, 7.638], [2.273, 7.023, 6.867], [2.165, 5.665, 5.969], [8.613, 0.589, 11.292], [5.89, 4.426, 8.333], [10.462, 2.546, 6.046], [2.137, 4.033, 8.039], [7.879, 7.685, 5.824], [2.922, 4.832, 11.495], [8.198, 4.75, 6.133], [9.816, 9.944, 7.137], [5.176, 10.099, 6.495], [4.969, 8.501, 6.717], [7.59, 0.715, 6.029], [6.747, 2.705, 11.039], [7.594, 3.758, 10.137], [8.616, 7.689, 7.262], [3.668, 5.602, 12.675], [9.3, 4.349, 13.065], [1.208, 9.334, 9.808], [2.608, 6.528, 8.392], [7.893, 7.723, 12.59], [9.007, 10.452, 5.812], [1.701, 1.817, 16.387], [3.789, 4.6, 10.101], [6.292, 0.156, 9.871], [0.83, 2.766, 10.027], [3.49, 7.952, 6.273], [7.452, 7.706, 14.224], [7.418, 10.068, 10.879], [7.847, 1.874, 11.892], [10.175, 3.211, 12.338], [8.546, 9.016, 5.06], [7.927, 3.813, 13.775], [6.987, 0.029, 8.412], [0.841, 7.789, 6.916], [8.214, 6.169, 5.29], [1.482, 3.083, 5.686], [1.353, 1.208, 12.08], [1.03, 2.703, 11.623], [6.249, 7.796, 5.979], [5.566, 3.624, 6.934], [2.511, 5.13, 9.189], [8.14, 8.94, 15.025], [1.176, 0.321, 9.154], [2.477, 4.132, 6.454], [10.492, 2.224, 7.629], [5.676, 3.248, 12.116], [4.855, 10.014, 10.106], [2.657, 8.815, 9.381], [5.792, 7.8, 14.171], [5.664, 2.043, 7.247], [4.088, 3.887, 6.306], [4.992, 8.235, 8.306], [0.681, 10.318, 12.536], [6.736, 4.058, 5.886], [1.657, 5.452, 10.578], [9.41, 3.754, 5.703], [3.52, 0.446, 21.926], [8.567, 0.436, 19.762], [2.107, 5.703, 22.411], [5.126, 5.687, 20.285], [7.457, 9.214, 20.279], [8.728, 2.204, 23.89], [8.73, 9.2, 23.892], [2.517, 5.625, 20.29], [0.992, 0.453, 22.126], [6.243, 3.954, 22.126], [0.67, 9.204, 23.938], [3.979, 8.213, 15.591], [10.024, 0.452, 23.518], [2.008, 0.361, 18.442], [5.301, 4.226, 14.917], [2.108, 9.203, 22.411], [5.181, 4.551, 18.104], [8.729, 5.704, 23.893], [7.965, 4.6, 17.928], [8.74, 3.817, 19.68], [7.636, 2.226, 20.28], [3.888, 6.375, 16.119], [5.58, 9.018, 16.603], [2.062, 8.875, 16.504], [3.748, 7.403, 19.895], [3.964, 4.408, 16.404], [8.771, 7.447, 21.933], [3.478, 9.201, 23.884], [8.772, 0.448, 21.935], [0.669, 2.204, 23.939], [1.129, 8.956, 18.585], [4.836, 9.217, 19.881], [1.22, 5.678, 18.554], [6.244, 0.455, 22.125], [3.518, 3.95, 21.928], [0.99, 3.953, 22.123], [4.771, 7.453, 23.512], [2.338, 9.09, 20.289], [7.36, 9.204, 22.418], [2.106, 2.204, 22.41], [9.795, 1.801, 18.949], [5.917, 2.203, 23.939], [7.438, 7.425, 18.333], [1.172, 10.089, 14.043], [5.044, 0.313, 18.147], [4.771, 0.452, 23.511], [10.024, 3.952, 23.517], [1.148, 2.32, 18.428], [5.124, 7.276, 18.39], [0.993, 7.452, 22.125], [6.245, 7.454, 22.127], [3.932, 3.963, 19.816], [4.771, 3.953, 23.512], [5.918, 5.702, 23.94], [0.154, 6.939, 19.633], [9.038, 5.136, 16.221], [3.689, 10.494, 15.462], [7.358, 2.204, 22.417], [3.476, 2.201, 23.881], [3.478, 5.704, 23.882], [0.671, 5.702, 23.937], [10.024, 7.452, 23.517], [2.203, 4.304, 15.383], [8.867, 7.707, 19.749], [3.52, 7.449, 21.926], [2.221, 2.24, 20.184], [10.038, 9.532, 19.832], [8.769, 3.951, 21.935], [7.359, 5.704, 22.419], [5.918, 9.205, 23.939], [3.684, 0.528, 19.783], [0.162, 4.094, 19.292], [6.32, 5.847, 18.826], [5.202, 0.809, 16.313], [1.638, 10.453, 15.76], [6.205, 4.336, 13.454], [4.741, 2.194, 19.981], [6.282, 5.874, 12.368], [7.9, 6.348, 15.026], [2.562, 4.018, 18.142], [9.567, 10.471, 12.423], [10.162, 4.79, 14.38], [0.052, 5.974, 16.966], [4.49, 7.638, 10.942], [6.07, 8.962, 18.427], [10.34, 0.034, 16.37], [8.951, 5.476, 11.977], [4.292, 2.389, 16.656], [10.162, 3.331, 16.533], [0.867, 3.071, 15.078], [7.756, 10.243, 17.921], [7.804, 5.679, 20.225], [2.41, 7.352, 18.383], [3.385, 8.111, 13.664], [8.911, 9.49, 16.621], [4.56, 7.214, 12.71]]}, "structure_after_r2SCAN": {"cell_angstrom": [10.5, 10.5, 29.0], "elements": "O O O Si O O Si O O Si Si Si O O Si Si O Si O Si O Si Si Si O O Si O Si O O O Si Si O O Si O O Si O O Si O O O O O O O O O O Si O Si Si O O Si O O O O O O O O Si O O O O Hf Hf O O O O O O O O Hf Hf O O Hf O O O Hf O O O O Hf Hf O O O O Hf O Hf O O O Hf O Hf Hf O O O O O Hf Hf Hf O O O Hf Hf O O Hf O Hf O O O Hf O Hf O O O O Hf O Hf O Ti Te Ti Ti O O O O O O O O Ti O O O O Te O O O O Ti Ti", "tags": "011011110011110001000010000011011101011110111101000011001110011110001010212112212221211212111111112222111222212212111221122122111222221121122211111111111111111111111111", "positions_angstrom": [[9.99, 1.163, 5.257], [5.982, 1.735, 10.068], [2.348, 3.488, 12.148], [6.334, 0.602, 7.047], [10.442, 8.467, 9.204], [7.397, 6.292, 9.943], [7.654, 6.464, 11.568], [1.142, 9.234, 11.401], [8.33, 4.993, 7.75], [7.31, 4.896, 9.014], [0.185, 1.584, 9.098], [4.21, 8.619, 9.662], [9.696, 8.473, 17.521], [9.354, 1.083, 9.899], [10.016, 8.405, 7.638], [2.273, 7.023, 6.867], [2.165, 5.665, 5.969], [8.611, 0.588, 11.269], [5.89, 4.426, 8.333], [10.462, 2.546, 6.046], [2.137, 4.033, 8.039], [7.879, 7.685, 5.824], [2.94, 4.835, 11.483], [8.198, 4.75, 6.133], [9.816, 9.944, 7.137], [5.176, 10.099, 6.495], [4.969, 8.501, 6.717], [7.59, 0.715, 6.029], [6.762, 2.716, 11.052], [7.603, 3.77, 10.144], [8.616, 7.689, 7.262], [3.668, 5.627, 12.657], [9.33, 4.424, 12.983], [1.21, 9.325, 9.789], [2.608, 6.528, 8.392], [7.871, 7.797, 12.498], [9.007, 10.452, 5.812], [1.703, 1.948, 16.275], [3.803, 4.613, 10.088], [6.282, 0.17, 9.866], [0.867, 2.755, 9.992], [3.49, 7.952, 6.273], [7.431, 7.791, 14.124], [7.407, 10.076, 10.867], [7.861, 1.872, 11.892], [10.198, 3.285, 12.251], [8.546, 9.016, 5.06], [7.982, 3.858, 13.715], [6.987, 0.029, 8.412], [0.841, 7.789, 6.916], [8.214, 6.169, 5.29], [1.482, 3.083, 5.686], [1.322, 1.219, 12.068], [1.051, 2.714, 11.587], [6.249, 7.796, 5.979], [5.566, 3.624, 6.934], [2.515, 5.129, 9.185], [8.101, 9.041, 14.908], [1.169, 0.308, 9.135], [2.477, 4.132, 6.454], [10.492, 2.224, 7.629], [5.707, 3.279, 12.132], [4.838, 10.038, 10.088], [2.656, 8.816, 9.343], [5.775, 7.872, 14.092], [5.664, 2.043, 7.247], [4.088, 3.887, 6.306], [4.992, 8.235, 8.306], [0.677, 10.313, 12.504], [6.736, 4.058, 5.886], [1.662, 5.442, 10.576], [9.41, 3.754, 5.703], [3.428, 0.594, 21.787], [8.487, 0.59, 19.62], [2.015, 5.851, 22.272], [5.039, 5.837, 20.168], [7.357, 9.371, 20.124], [8.636, 2.353, 23.751], [8.638, 9.348, 23.752], [2.431, 5.764, 20.152], [0.9, 0.602, 21.986], [6.152, 4.103, 21.987], [0.578, 9.352, 23.798], [3.944, 8.319, 15.511], [9.932, 0.601, 23.379], [1.929, 0.504, 18.318], [5.375, 4.318, 14.904], [2.017, 9.351, 22.272], [5.114, 4.677, 18.003], [8.637, 5.853, 23.754], [7.943, 4.729, 17.795], [8.674, 3.946, 19.554], [7.549, 2.367, 20.142], [3.877, 6.476, 16.001], [5.534, 9.154, 16.496], [2.075, 9.008, 16.421], [3.659, 7.546, 19.764], [3.935, 4.506, 16.287], [8.68, 7.596, 21.794], [3.386, 9.349, 23.745], [8.68, 0.597, 21.796], [0.578, 2.352, 23.8], [1.044, 9.101, 18.462], [4.745, 9.36, 19.765], [1.147, 5.817, 18.435], [6.152, 0.604, 21.986], [3.427, 4.098, 21.788], [0.899, 4.101, 21.984], [4.68, 7.601, 23.373], [2.246, 9.233, 20.151], [7.268, 9.352, 22.279], [2.014, 2.352, 22.271], [9.715, 1.962, 18.829], [5.826, 2.352, 23.8], [7.352, 7.559, 18.219], [1.151, 10.065, 14.006], [4.973, 0.439, 18.017], [4.679, 0.6, 23.372], [9.932, 4.101, 23.378], [1.064, 2.471, 18.284], [5.038, 7.424, 18.271], [0.901, 7.601, 21.986], [6.153, 7.603, 21.988], [3.844, 4.099, 19.692], [4.68, 4.101, 23.373], [5.826, 5.851, 23.801], [0.068, 7.091, 19.487], [9.034, 5.247, 16.116], [3.666, 10.635, 15.318], [7.266, 2.352, 22.278], [3.385, 2.35, 23.742], [3.387, 5.853, 23.743], [0.58, 5.85, 23.798], [9.932, 7.6, 23.378], [2.233, 4.373, 15.19], [8.784, 7.852, 19.625], [3.429, 7.597, 21.787], [2.145, 2.399, 20.04], [9.944, 9.676, 19.695], [8.677, 4.1, 21.796], [7.267, 5.852, 22.28], [5.826, 9.354, 23.8], [3.603, 0.678, 19.649], [0.096, 4.24, 19.18], [6.239, 5.991, 18.718], [5.174, 0.933, 16.187], [1.636, 10.577, 15.678], [6.261, 4.411, 13.429], [4.657, 2.338, 19.851], [6.286, 5.918, 12.313], [7.882, 6.421, 14.894], [2.493, 4.167, 17.989], [9.565, 10.446, 12.382], [10.198, 4.882, 14.283], [0.022, 6.141, 16.815], [4.496, 7.636, 10.899], [5.998, 9.103, 18.333], [10.341, 0.163, 16.314], [8.951, 5.55, 11.91], [4.268, 2.496, 16.562], [10.212, 3.474, 16.456], [0.87, 3.167, 14.972], [7.704, 10.395, 17.779], [7.72, 5.812, 20.092], [2.328, 7.489, 18.258], [3.359, 8.189, 13.583], [8.867, 9.641, 16.498], [4.536, 7.256, 12.68]]}, "run_times": ["melt and quench of 2 cells with the learned potential PET-MAD, 64 runs (168 atoms): 2,744 to 5,994 s each on 4 vCPUs (AMD EPYC, Intel Xeon).", "r²SCAN relaxation, 128 runs (168 atoms): 97 to 1,153 s each on 16 vCPUs (AMD EPYC, Intel Xeon).", "HSE06 single point, 4 runs (168 atoms): 422 to 689 s each on 16 vCPUs (AMD EPYC, Intel Xeon)."]}